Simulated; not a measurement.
{"formula": "C15H17NO2S", "space_group": "P2_1", "property": "Bader charges", "method": {"name": "r²SCAN+rVV10, with Bader's analysis of the density", "program": "our DFT code", "known_error": "In our tests on over 100 crystals, our DFT code's and VASP's mean charges of an element differed by 0.01 e in the median, and by about 0.3 e at most, in perchlorates, where our DFT code's match a calculation with all the electrons."}, "notes": ["Sites are numbered by element in the order of the structure's list, and are given only where an element's atoms differ by 0.05 e or more.", "A Bader charge is not an oxidation state: in a salt it's usually smaller, and in an alloy it also counts how the atoms share the space.", "Our own script averages the atoms' charges, and gives any maximum of the density on a bond between two like atoms of a non-metal or metalloid to those atoms.", "The remaining notes are on the crystal's structure and ground state.", "In a crystal of molecules, the gap in r²SCAN+rVV10 was typically 35 to 45% narrower than by G₀W₀ in our tests."], "structure": {"cell": {"a": 9.299, "b": 5.821, "c": 12.171, "beta": 95.69}, "sites": [["C", "2a", 0.0373, 0, 0.2102], ["C", "2a", 0.0386, 0.7906, 0.1543], ["C", "2a", 0.0856, 0.2234, 0.9122], ["C", "2a", 0.085, 0.6379, 0.7978], ["C", "2a", 0.1188, 0.2008, 0.5899], ["C", "2a", 0.1706, 0.6422, 0.1675], ["C", "2a", 0.208, 0.5655, 0.8629], ["C", "2a", 0.209, 0.3585, 0.9208], ["C", "2a", 0.2232, 0.1387, 0.5084], ["C", "2a", 0.2617, 0.2955, 0.4298], ["C", "2a", 0.2866, 0.9209, 0.5101], ["C", "2a", 0.36, 0.238, 0.3552], ["C", "2a", 0.3844, 0.8627, 0.4356], ["C", "2a", 0.4219, 0.0204, 0.3571], ["C", "2a", 0.468, 0.454, 0.7199], ["H", "2a", 0.0258, 0.0848, 0.5836], ["H", "2a", 0.0862, 0.061, 0.9562], ["H", "2a", 0.0867, 0.7986, 0.753], ["H", "2a", 0.1325, 0.0531, 0.2626], ["H", "2a", 0.0779, 0.3754, 0.5774], ["H", "2a", 0.1437, 0.4607, 0.1564], ["H", "2a", 0.1697, 0.1869, 0.6746], ["H", "2a", 0.2286, 0.6672, 0.249], ["H", "2a", 0.2448, 0.686, 0.1063], ["H", "2a", 0.214, 0.4658, 0.4269], ["H", "2a", 0.2593, 0.7969, 0.5713], ["H", "2a", 0.3061, 0.3021, 0.9703], ["H", "2a", 0.3887, 0.3617, 0.2944], ["H", "2a", 0.36, 0.5023, 0.6827], ["H", "2a", 0.4336, 0.6934, 0.4389], ["H", "2a", 0.465, 0.9606, 0.1082], ["H", "2a", 0.4649, 0.2677, 0.7305], ["O", "2a", 0.3435, 0.9132, 0.7892], ["O", "2a", 0.4139, 0.7836, 0.9824], ["N", "2a", 0.493, 0.5635, 0.8288], ["S", "2a", 0.368, 0.7302, 0.8683]], "relaxed_in": "r²SCAN+rVV10", "starting_structure": "a measured one from the Crystallography Open Database"}, "values": {"mean_charges_e": {"C": -0.02, "H": 0.08, "O": -1.4, "N": -1.42, "S": 3.19}, "charges_of_unlike_sites_e": {"C1": -0.03, "C2": -0.01, "C3": -0.03, "C4": -0.03, "C5": -0.02, "C6": -0.03, "C7": -0.22, "C8": -0.02, "C9": -0.02, "C10": -0.05, "C11": -0.05, "C12": -0.05, "C13": -0.06, "C14": -0.03, "C15": 0.35, "H1": 0.01, "H2": 0.06, "H3": 0.08, "H4": 0.08, "H5": 0.01, "H6": 0.03, "H7": 0.05, "H8": 0.02, "H9": 0.06, "H10": 0.03, "H11": 0.04, "H12": 0.09, "H13": 0.06, "H14": 0.04, "H15": 0.06, "H16": 0.5, "H17": 0.08}, "mean_basin_volumes_Å3": {"C": 10.6, "H": 6.4, "O": 18.2, "N": 14.2, "S": 5.5}}, "ground_state": {"method": "r²SCAN+rVV10", "program": "our DFT code", "energy_above_hull_meV_per_atom": 168, "magnetic_order": "none"}, "run_times": {"this_property": ["Our DFT code, r²SCAN+rVV10 single point with Bader charges (72 atoms, 60 k-points): 23 s on 16 vCPUs (AMD EPYC)."]}}